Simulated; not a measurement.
{"formula": "C18H14ClNO4", "space_group": "P-1", "property": "electric field gradients and quadrupole couplings", "method": {"name": "r²SCAN+rVV10", "program": "dft", "known_error": "In our tests on 74 crystals, 83 quadrupole couplings of various elements lay typically 10% from the measured ones, and within 25% four times in five, though small ones can be far off."}, "notes": ["The gradients are for atoms at rest. Vzz is the tensor's principal value of largest size. A coupling is the size of eQVzz/h, for the isotope's tabulated quadrupole moment Q (Stone, IAEA, INDC(NDS)-0833, 2021). A site's number counts its element's sites in the structure's order.", "Our tests had no ²H, and no ¹⁴N in a molecule. Where water or a CH₃, NH₃ or NH₄ group turns, a measured coupling is an average, and can be far smaller.", "The remaining notes are on the crystal's structure and ground state.", "In a crystal of molecules, the gap in r²SCAN+rVV10 was typically 35 to 45% narrower than by G₀W₀ in our tests."], "caution": "Some of these results are doubtful; see the notes after them.", "structure": {"cell": {"a": 7.749, "b": 8.865, "c": 12.137, "alpha": 110.44, "beta": 96.5, "gamma": 104.45}, "sites": [["C", "2i", 0.0037, 0.1257, 0.2281], ["C", "2i", 0.025, 0.8587, 0.2049], ["C", "2i", 0.073, 0.7122, 0.1663], ["C", "2i", 0.0779, 0.9867, 0.1631], ["C", "2i", 0.1322, 0.9654, 0.7161], ["C", "2i", 0.1488, 0.2866, 0.325], ["C", "2i", 0.1783, 0.6955, 0.0794], ["C", "2i", 0.1825, 0.9686, 0.0769], ["C", "2i", 0.2314, 0.8206, 0.0347], ["C", "2i", 0.263, 0.2014, 0.4978], ["C", "2i", 0.2683, 0.3664, 0.254], ["C", "2i", 0.2862, 0.2581, 0.4061], ["C", "2i", 0.389, 0.7054, 0.5532], ["C", "2i", 0.4049, 0.5761, 0.7605], ["C", "2i", 0.4143, 0.188, 0.563], ["C", "2i", 0.4147, 0.7657, 0.4626], ["C", "2i", 0.4393, 0.5074, 0.8543], ["C", "2i", 0.4586, 0.3045, 0.3814], ["H", "2i", 0.0325, 0.5914, 0.6609], ["H", "2i", 0.0298, 0.6138, 0.1999], ["H", "2i", 0.0652, 0.8295, 0.8319], ["H", "2i", 0.1474, 0.8896, 0.6278], ["H", "2i", 0.1306, 0.1703, 0.5201], ["H", "2i", 0.2165, 0.5811, 0.0464], ["H", "2i", 0.2234, 0.0653, 0.0413], ["H", "2i", 0.2545, 0.6629, 0.5681], ["H", "2i", 0.3109, 0.8034, 0.9659], ["H", "2i", 0.2976, 0.7743, 0.4098], ["H", "2i", 0.3088, 0.4617, 0.8755], ["H", "2i", 0.4003, 0.1435, 0.635], ["H", "2i", 0.4636, 0.3941, 0.065], ["H", "2i", 0.499, 0.4052, 0.8227], ["O", "2i", 0.0622, 0.3969, 0.3926], ["O", "2i", 0.0805, 0.104, 0.711], ["O", "2i", 0.2114, 0.4141, 0.1798], ["O", "2i", 0.2553, 0.5864, 0.7275], ["N", "2i", 0.4487, 0.3679, 0.2882], ["Cl", "2i", 0.3614, 0.0437, 0.814]], "relaxed_in": "r²SCAN+rVV10", "starting_structure": "a measured one from the Crystallography Open Database"}, "values": {"sites": {"C1": {"Vzz_1e21_V_per_m2": -1.19, "asymmetry": 0.64}, "C2": {"Vzz_1e21_V_per_m2": -3.88, "asymmetry": 0.42}, "C3": {"Vzz_1e21_V_per_m2": 2.29, "asymmetry": 0.23}, "C4": {"Vzz_1e21_V_per_m2": 1.61, "asymmetry": 0.96}, "C5": {"Vzz_1e21_V_per_m2": -4.37, "asymmetry": 0.67}, "C6": {"Vzz_1e21_V_per_m2": 2.54, "asymmetry": 0.3}, "C7": {"Vzz_1e21_V_per_m2": 3.09, "asymmetry": 0.1}, "C8": {"Vzz_1e21_V_per_m2": 2.73, "asymmetry": 0.14}, "C9": {"Vzz_1e21_V_per_m2": 2.46, "asymmetry": 0.13}, "C10": {"Vzz_1e21_V_per_m2": 2.9, "asymmetry": 0.11}, "C11": {"Vzz_1e21_V_per_m2": 3.73, "asymmetry": 0.86}, "C12": {"Vzz_1e21_V_per_m2": 1.84, "asymmetry": 0.59}, "C13": {"Vzz_1e21_V_per_m2": 2.78, "asymmetry": 0.45}, "C14": {"Vzz_1e21_V_per_m2": 3.63, "asymmetry": 0.91}, "C15": {"Vzz_1e21_V_per_m2": 2.87, "asymmetry": 0.05}, "C16": {"Vzz_1e21_V_per_m2": 3.03, "asymmetry": 0.12}, "C17": {"Vzz_1e21_V_per_m2": 1.22, "asymmetry": 0.65}, "C18": {"Vzz_1e21_V_per_m2": -3.27, "asymmetry": 0.29}, "H1": {"Vzz_1e21_V_per_m2": 3.73, "asymmetry": 0.15, "isotope": "2H", "quadrupole_coupling_size_MHz": 0.258, "highest_NQR_line_MHz": 0.203}, "H2": {"Vzz_1e21_V_per_m2": 2.86, "asymmetry": 0.05, "isotope": "2H", "quadrupole_coupling_size_MHz": 0.197, "highest_NQR_line_MHz": 0.15}, "H3": {"Vzz_1e21_V_per_m2": 2.62, "asymmetry": 0.02, "isotope": "2H", "quadrupole_coupling_size_MHz": 0.181, "highest_NQR_line_MHz": 0.137}, "H4": {"Vzz_1e21_V_per_m2": 2.71, "asymmetry": 0.04, "isotope": "2H", "quadrupole_coupling_size_MHz": 0.187, "highest_NQR_line_MHz": 0.142}, "H5": {"Vzz_1e21_V_per_m2": 2.89, "asymmetry": 0.06, "isotope": "2H", "quadrupole_coupling_size_MHz": 0.199, "highest_NQR_line_MHz": 0.153}, "H6": {"Vzz_1e21_V_per_m2": 2.91, "asymmetry": 0.05, "isotope": "2H", "quadrupole_coupling_size_MHz": 0.201, "highest_NQR_line_MHz": 0.154}, "H7": {"Vzz_1e21_V_per_m2": 2.85, "asymmetry": 0.06, "isotope": "2H", "quadrupole_coupling_size_MHz": 0.197, "highest_NQR_line_MHz": 0.151}, "H8": {"Vzz_1e21_V_per_m2": 2.93, "asymmetry": 0.06, "isotope": "2H", "quadrupole_coupling_size_MHz": 0.203, "highest_NQR_line_MHz": 0.155}, "H9": {"Vzz_1e21_V_per_m2": 2.91, "asymmetry": 0.07, "isotope": "2H", "quadrupole_coupling_size_MHz": 0.201, "highest_NQR_line_MHz": 0.154}, "H10": {"Vzz_1e21_V_per_m2": 2.87, "asymmetry": 0.06, "isotope": "2H", "quadrupole_coupling_size_MHz": 0.198, "highest_NQR_line_MHz": 0.152}, "H11": {"Vzz_1e21_V_per_m2": 2.82, "asymmetry": 0.03, "isotope": "2H", "quadrupole_coupling_size_MHz": 0.195, "highest_NQR_line_MHz": 0.148}, "H12": {"Vzz_1e21_V_per_m2": 2.88, "asymmetry": 0.06, "isotope": "2H", "quadrupole_coupling_size_MHz": 0.199, "highest_NQR_line_MHz": 0.152}, "H13": {"Vzz_1e21_V_per_m2": 2.76, "asymmetry": 0.05, "isotope": "2H", "quadrupole_coupling_size_MHz": 0.191, "highest_NQR_line_MHz": 0.145}, "H14": {"Vzz_1e21_V_per_m2": 2.79, "asymmetry": 0.04, "isotope": "2H", "quadrupole_coupling_size_MHz": 0.193, "highest_NQR_line_MHz": 0.147}, "O1": {"Vzz_1e21_V_per_m2": 16.9, "asymmetry": 0.98, "isotope": "17O", "quadrupole_coupling_size_MHz": 10.5, "highest_NQR_line_MHz": 2.78}, "O2": {"Vzz_1e21_V_per_m2": 16.6, "asymmetry": 0.79, "isotope": "17O", "quadrupole_coupling_size_MHz": 10.3, "highest_NQR_line_MHz": 2.82}, "O3": {"Vzz_1e21_V_per_m2": -15.7, "asymmetry": 0.14, "isotope": "17O", "quadrupole_coupling_size_MHz": 9.72, "highest_NQR_line_MHz": 2.9}, "O4": {"Vzz_1e21_V_per_m2": -17.0, "asymmetry": 0.03, "isotope": "17O", "quadrupole_coupling_size_MHz": 10.5, "highest_NQR_line_MHz": 3.15}, "N": {"Vzz_1e21_V_per_m2": -6.28, "asymmetry": 0.1, "isotope": "14N", "quadrupole_coupling_size_MHz": 3.1, "highest_NQR_line_MHz": 2.4}, "Cl": {"Vzz_1e21_V_per_m2": 32.7, "asymmetry": 0.03, "Vzz_axis": "towards a neighbouring C", "isotope": "35Cl", "quadrupole_coupling_size_MHz": 64.6, "highest_NQR_line_MHz": 32.3}}}, "ground_state": {"method": "r²SCAN+rVV10", "program": "dft", "energy_above_hull_meV_per_atom": 253, "magnetic_order": "none"}, "notes_on_the_results": {"notes": ["By Löwdin's projections, Cl's p orbital along the axis of Vzz holds 1.31 electrons, and the two across it 1.95 each on average. These counts move charge from anions to cations, so they compare only between sites with like neighbours, and to about 0.03 electron. In our tests such counts followed large changes of a gradient, but not always those of about 10%.", "Where the asymmetry is near 1, Vzz's sign and axis say little.", "The remaining notes are on the crystal's structure and ground state.", "Its volume ends 6% smaller than in the measured structure from which it began. The calculation leaves out thermal and zero-point expansion."]}, "run_times": {"this_property": ["r²SCAN+rVV10 single point with electric field gradients (76 atoms, 60 k-points): 24 s on 16 vCPUs (AMD EPYC).", "r²SCAN+rVV10 single point (76 atoms, 60 k-points): 37 s on 16 vCPUs (AMD EPYC).", "Together these used 16 vCPU-minutes."]}}